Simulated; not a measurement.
{"reaction": "[Fe(H₂O)₆]³⁺ + C₂H₄NO₂⁻ ⇌ [Fe(C₂H₄NO₂)(H₂O)₄]²⁺ + 2 H₂O", "what": "Binding of C₂H₄NO₂⁻, to give Fe(III) with 1 × acetohydroxamate, at a net charge of +2", "ligand": {"name": "acetohydroxamate", "as_a_neutral_molecule": "C₂H₅NO₂", "SMILES_without_its_movable_protons,_and_with_its_donors_numbered": "CC(=[O:1])[N-:3][O-:2]"}, "about": "An equilibrium in water at 25 °C and infinite dilution, of the sort that decides what wet etches, cleans and polishes dissolve and keep in solution. A complex here has one central atom, and is given in its lowest form found, with whatever number of bound waters that has. Ions and ligands are crossed to fill series, so many of these species would really precipitate, polymerise or react further, or form too slowly to be seen, and none of that is considered.", "series": ["Binding of C₂H₄NO₂⁻, to give M(III) with 1 × acetohydroxamate, at a net charge of +2", "Binding of L, with a charge of −1, to give Fe(III) with 1 × L, at a net charge of +2", "Binding of C₂H₄NO₂⁻, to give Fe(III) with n × acetohydroxamate, at a net charge of +3 − n"], "method": {"solvent": "There are two models of the water, both inside a continuum. The fuller one gives each solute 12 explicit outer waters, beyond any that are bound to its centre. The other has no outer waters. The continuum has no hydrogen bonds, and hydrates small or highly charged ions too weakly, so without outer waters a reaction that neutralises charge is often too favourable by many powers of ten.", "structures": "The learned potential OrbMol-v2, with a cheap continuum and corrections from DFT, searched the number of bound waters, the donors, the protons' places, the shape and the conformation. The lowest forms were then relaxed in B3LYP-D4 by PySCF, in C-PCM water with SMD's radii, with def2-SVP on H to F, def2-TZVP on heavier atoms (less the main groups' f functions), and diffuse functions on N, chalcogens and halogens. They were ranked by their free energy in ωB97M-V, the main method, less 8 kJ/mol for each bound water, which is our estimate of its gain from outer waters. The lowest was given outer waters, as were any close second and any likely form with one or two more bound waters, which may last only among outer ones. The lowest of those was then taken, by that method and the potential's vibrations, or by DFT's own where those were in doubt. It's used in every method. The model with no outer waters uses the form from which that cluster was begun, which needn't be its own lowest. Except under its clusters, a species is described below as it is with no outer waters.", "outer_waters": "The learned potential searched about 250 arrangements of the outer waters on that form, and B3LYP-D4 relaxed the whole of the likeliest cluster in which the solute keeps its protons and ligands. Its vibrations are from one-sided differences of DFT's forces, less the potential's estimate of their anharmonic error. A solute X has the chemical potential of X(H₂O)₁₂, less that of (H₂O)₁₂ at a twelfth of the liquid's concentration. One minimum so stands for the liquid's many arrangements. Bound waters may come off as it relaxes, which leaves more than 12 outer ones, and those further ones are subtracted at water's own chemical potential. The solute's conformation isn't searched again among the waters, so it may keep an inner hydrogen bond that they would really open. A free ligand, or an ion with only water's ligands, usually has the mean of two or three independent searches. Any CCSD(T) value with outer waters is ωB97M-V's, plus what CCSD(T) changes in the reaction without them, in which each proton is for this counted as H₃O⁺ less H₂O. There is none if a species has another form among the waters.", "free_energies": "All methods share the terms for nuclear motion: a rigid rotor with B3LYP-D4's unscaled harmonic vibrations, from differences of its forces, with Grimme's free-rotor entropy for modes under about 100 cm⁻¹. Small imaginary wavenumbers, which waters' nearly free turns often give, count as real. The terms include the spin's multiplicity and the symmetry number, which for a complex and its clusters is that of its donors on the nearest ideal polyhedron, halved if it's chiral and its ligand isn't. A linear complex has the whole molecule's, if that is larger. Other forms, conformers and orbital degeneracy aren't counted. Solutes are at 1 mol/L, and water is the pure liquid.", "stand_ins": "So it searched again, with a closed-shell element standing in for the centre, for the forms of [Fe(C₂H₄NO₂)(H₂O)₄]²⁺. DFT relaxed both results with the real element, and the second was taken if it was clearly lower or a new form.", "energies": "Final energies are single points by PySCF, in the def2-TZVPD basis with density fitting, in SMD's continuum of water at 25 °C, with SMD18's radii for Br and I and at least 2 Å for each metal. Elements past Kr have def2's scalar-relativistic core potentials, and there is no other relativity, no spin–orbit coupling and no counterpoise correction. The second continuum is C-PCM, with 1.2 times the van der Waals radii (1.32 Å for H, and at least 2.4 Å for metals) and no surface tensions. The values in a vacuum are on the same structures. There most ions with two or more negative charges don't bind their last electrons, which only the basis holds in. Open shells are unrestricted. Several fillings of the centre's open shell were tried where its levels lie close.", "water": "With outer waters, a water molecule's chemical potential is the step from (H₂O)₁₂ to (H₂O)₁₃, by the means of about 16 searches of each. Without them, it's that of one molecule in the continuum, at 55.34 mol/L.", "properties": "Charges, spins and Wiberg's bond orders are of ωB97M-V's orbitals in SMD, in intrinsic atomic orbitals that are built on the free atoms' Hartree–Fock orbitals. The frontier levels are that calculation's too, where the lowest empty one is often a diffuse state, and the dipole is about the centre of mass.", "tests": "Of 464 species that were searched again with twice the starts, 13 came out over 14 kJ/mol lower with outer waters, which is 2.5 powers of ten in a constant, and 13 as much higher. The largest fall was 25 kJ/mol. Of 925 searches of outer waters on ions that had several, 1 ended over 25 kJ/mol above their middle one, or the lower of two. Such a stray is left out, but wouldn't be noticed in a complex with a ligand, which nearly always has only one. In 189 reactions with no outer waters, ωB97M-V/def2-QZVPPD was 2.9 kJ/mol from the main method on average (4.2% of their free energies' mean size). In 189 reactions with no outer waters, ωB97M-V by Psi4 was 0.9 kJ/mol from the main method on average (1.3% of their free energies' mean size).", "runs": "The runs below include those on rival forms, whose warnings needn't apply to the forms that are used."}, "results": [{"model": "with 12 outer waters", "equation": "[Fe(H₂O)₆]³⁺ + C₂H₄NO₂⁻ ⇌ [Fe(C₂H₄NO₂)(H₂O)₄]²⁺ + 2 H₂O", "known_error": "Against 553 binding constants that were measured, or follow from measured constants, ωB97M-V's values with 12 outer waters were 2.5 powers of ten off on average (50% of their mean size), with a mean error of +1.8. The other methods' average misses were: PBE0-D3(BJ) 3.3, r²SCAN-D4 2.9, CCSD(T) 2.5 (on 131). Between like-charged cases that differ only in the ion or the ligand, the 2741 changes were off by 67% of their measured mean size, and 92% of the 1754 of a power of ten or more had the right sign. Within one oxidation state, the 2708 changes were off by 67% of their measured mean size, and 92% of the 1736 of a power of ten or more had the right sign. The check of ωB97M-V, whose marks were 2 powers of ten, 50% and 85%, was missed. For the 172 with a ligand that we class, like this one, as binding by two donors, the mean error was +2.3, with a standard deviation of 1.8. For the 51 with this case's charges, the mean error was +0.3, with a standard deviation of 2.1. For the 19 with this ion, the mean error was +2.4, with a standard deviation of 4.2. For the 3 with this ligand, the mean error was +2.6.", "scatter": "Independent searches of one solute's outer waters scatter by about 6 kJ/mol, which here is a standard deviation of about 1.3 in the value.", "log₁₀ K of binding": {"ωB97M-V": 11.7, "PBE0-D3(BJ)": 13.0, "r²SCAN-D4": 13.3}, "agreement": "The 3 methods agree in sign, and span 1.6, or 14% of ωB97M-V's value. They share the structures and the model of the water, whose errors aren't in that spread."}, {"model": "with no outer waters", "equation": "[Fe(H₂O)₆]³⁺ + C₂H₄NO₂⁻ ⇌ [Fe(C₂H₄NO₂)(H₂O)₄]²⁺ + 2 H₂O", "known_error": "Against 553 binding constants that were measured, or follow from measured constants, ωB97M-V's values with no outer waters were 9.3 powers of ten off on average (185% of their mean size), with a mean error of +9.3. The other methods' average misses were: PBE0-D3(BJ) 10.0, r²SCAN-D4 10.1, LC-ωPBE-D3(BJ) 10.4, CCSD(T) 9.1 (on 188). Between like-charged cases that differ only in the ion or the ligand, the 2741 changes were off by 121% of their measured mean size, and 93% of the 1754 of a power of ten or more had the right sign. Within one oxidation state, the 2708 changes were off by 120% of their measured mean size, and 93% of the 1736 of a power of ten or more had the right sign. The check of ωB97M-V, whose marks were 2 powers of ten, 50% and 85%, was missed. For the 172 with a ligand that we class, like this one, as binding by two donors, the mean error was +9.8, with a standard deviation of 4.6. For the 51 with this case's charges, the mean error was +10.5, with a standard deviation of 5.4. For the 19 with this ion, the mean error was +18.2, with a standard deviation of 9.7. For the 3 with this ligand, the mean error was +12.1.", "log₁₀ K of binding": {"ωB97M-V": 30.1, "PBE0-D3(BJ)": 31.2, "r²SCAN-D4": 32.9, "LC-ωPBE-D3(BJ)": 31.7}, "agreement": "The 4 methods agree in sign, and span 2.8, or 9% of ωB97M-V's value. They share the structures and the model of the water, whose errors aren't in that spread.", "in_another_continuum": {"ωB97M-V in C-PCM": 41.3}}], "free_energy's_parts_kJ_per_mol": {"ωB97M-V energy in a vacuum": -1523.4, "ωB97M-V SMD solvation": 1364.6, "B3LYP-D4 nuclear motion, with spin and symmetry": -13.0, "total with no outer waters": -171.9, "ωB97M-V change to the model with outer waters": 105.2, "total with 12 outer waters": -66.6}, "species": [{"species": "[Fe(H₂O)₆]³⁺", "spin": "sextet", "spins_tried": ["sextet"], "ωB97M-V_⟨S²⟩": 8.754, "coordination_number": 6, "shape": "octahedral", "bonds_to_the_centre": [{"donor": "H₂O", "B3LYP-D4_lengths_Å": [2.031, 2.032, 2.033, 2.034, 2.035, 2.036], "ωB97M-V_bond_orders": [0.27, 0.26, 0.27, 0.27, 0.27, 0.27]}], "ωB97M-V_charges_e": {"Fe": 2.03, "H₂O, on average": 0.16}, "ωB97M-V_spin_on_the_centre": 4.42, "most_positive_proton": {"on": "O", "ωB97M-V_charge_e": 0.46, "B3LYP-D4_bond_length_Å": 0.974}, "ωB97M-V_levels_eV": {"highest filled": -12.939, "lowest empty": -2.692}, "ωB97M-V_dipole_D": 3.85, "ωB97M-V_SMD_solvation_energy_kJ_per_mol": -1959.8, "B3LYP-D4_zero_point_energy_kJ_per_mol": 389.2, "symmetry_number": 24, "searched": {"relaxations by the learned potential": 264, "constitutions ranked by DFT": 7, "forms that DFT began to relax": 4}, "its_clusters_with_outer_waters": [{"hydrogen_bonds_given_to_the_outer_waters": 12, "hydrogen_bonds_taken_from_them": 2, "ωB97M-V_charge_on_them_e": 1.03, "B3LYP-D4_bonds_to_the_centre_Å": {"H₂O": [2.023, 2.024, 2.038, 2.044, 2.055, 2.057]}, "ωB97M-V_chemical_potential_less_that_with_no_outer_waters_kJ_per_mol": -102.1}, {"hydrogen_bonds_given_to_the_outer_waters": 12, "hydrogen_bonds_taken_from_them": 1, "ωB97M-V_charge_on_them_e": 1.04, "B3LYP-D4_bonds_to_the_centre_Å": {"H₂O": [2.01, 2.022, 2.025, 2.03, 2.066, 2.083]}, "ωB97M-V_chemical_potential_less_that_with_no_outer_waters_kJ_per_mol": -101.3}, {"hydrogen_bonds_given_to_the_outer_waters": 12, "hydrogen_bonds_taken_from_them": 1, "ωB97M-V_charge_on_them_e": 1.06, "B3LYP-D4_bonds_to_the_centre_Å": {"H₂O": [2.021, 2.022, 2.025, 2.046, 2.066, 2.074]}, "ωB97M-V_chemical_potential_less_that_with_no_outer_waters_kJ_per_mol": -102.6}]}, {"species": "C₂H₄NO₂⁻", "spin": "singlet", "the_ligands'_movable_protons_are_on": {"amide N": 1}, "most_positive_proton": {"on": "N", "ωB97M-V_charge_e": 0.31, "B3LYP-D4_bond_length_Å": 1.021}, "ωB97M-V_most_negative_donor's_charge_e": -0.87, "ωB97M-V_levels_eV": {"highest filled": -7.599, "lowest empty": 1.267}, "ωB97M-V_dipole_D": 9.91, "ωB97M-V_SMD_solvation_energy_kJ_per_mol": -333.8, "B3LYP-D4_zero_point_energy_kJ_per_mol": 171.4, "symmetry_number": 1, "searched": {"relaxations by the learned potential": 132, "constitutions ranked by DFT": 3, "forms that DFT began to relax": 5}, "its_clusters_with_outer_waters": [{"hydrogen_bonds_given_to_the_outer_waters": 1, "hydrogen_bonds_taken_from_them": 6, "ωB97M-V_charge_on_them_e": -0.44, "ωB97M-V_chemical_potential_less_that_with_no_outer_waters_kJ_per_mol": -36.2}, {"hydrogen_bonds_given_to_the_outer_waters": 0, "hydrogen_bonds_taken_from_them": 6, "ωB97M-V_charge_on_them_e": -0.5, "ωB97M-V_chemical_potential_less_that_with_no_outer_waters_kJ_per_mol": -40.7}, {"hydrogen_bonds_given_to_the_outer_waters": 1, "hydrogen_bonds_taken_from_them": 5, "ωB97M-V_charge_on_them_e": -0.44, "ωB97M-V_chemical_potential_less_that_with_no_outer_waters_kJ_per_mol": -32.3}]}, {"species": "[Fe(C₂H₄NO₂)(H₂O)₄]²⁺", "spin": "sextet", "spins_tried": ["sextet"], "ωB97M-V_⟨S²⟩": 8.762, "coordination_number": 6, "shape": "octahedral", "opposite_each_other": ["H₂O and H₂O", "H₂O and O on N of C₂H₄NO₂", "H₂O and carbonyl O of C₂H₄NO₂"], "bonds_to_the_centre": [{"donor": "O on N of C₂H₄NO₂", "B3LYP-D4_lengths_Å": [1.955], "ωB97M-V_bond_orders": [0.58]}, {"donor": "carbonyl O of C₂H₄NO₂", "B3LYP-D4_lengths_Å": [2.067], "ωB97M-V_bond_orders": [0.3]}, {"donor": "H₂O", "B3LYP-D4_lengths_Å": [2.081, 2.094, 2.096, 2.097], "ωB97M-V_bond_orders": [0.21, 0.2, 0.21, 0.21]}], "ωB97M-V_charges_e": {"Fe": 1.81, "C₂H₄NO₂": -0.3, "H₂O, on average": 0.12}, "ωB97M-V_spin_on_the_centre": 4.2, "the_ligands'_movable_protons_are_on": {"amide N": 1}, "most_positive_proton": {"on": "O", "ωB97M-V_charge_e": 0.449, "B3LYP-D4_bond_length_Å": 0.972}, "ωB97M-V_levels_eV": {"highest filled": -9.511, "lowest empty": -2.05}, "ωB97M-V_dipole_D": 6.16, "ωB97M-V_SMD_solvation_energy_kJ_per_mol": -867.5, "B3LYP-D4_zero_point_energy_kJ_per_mol": 439.9, "symmetry_number": 1, "searched": {"relaxations by the learned potential": 704, "constitutions ranked by DFT": 118, "forms that DFT began to relax": 19}, "other_forms": [{"form": "[Fe(C₂H₄NO₂)(H₂O)₄]²⁺", "spin": "sextet", "shape": "octahedral", "donors": {"carbonyl O of C₂H₄NO₂": 1, "O on N of C₂H₄NO₂": 1, "H₂O": 4}, "the_ligands'_movable_protons_are_on": {"amide N": 1}, "free_energy_above_it_with_no_outer_waters_kJ_per_mol": {"ωB97M-V": -3.8, "PBE0-D3(BJ)": -3.8, "r²SCAN-D4": -3.6, "LC-ωPBE-D3(BJ)": -3.8}}, {"form": "[Fe(C₂H₄NO₂)(H₂O)₅]²⁺", "spin": "sextet", "shape": "pentagonal bipyramidal", "donors": {"carbonyl O of C₂H₄NO₂": 1, "O on N of C₂H₄NO₂": 1, "H₂O": 5}, "the_ligands'_movable_protons_are_on": {"amide N": 1}, "free_energy_above_it_with_no_outer_waters_kJ_per_mol": {"ωB97M-V": 21.5, "PBE0-D3(BJ)": 26.3, "r²SCAN-D4": 16.1, "LC-ωPBE-D3(BJ)": 31.1}}, {"form": "[Fe(C₂H₅NO₂)(OH)(H₂O)₄]²⁺", "spin": "sextet", "shape": "octahedral", "donors": {"carbonyl O of C₂H₅NO₂": 1, "H₂O": 4, "OH": 1}, "the_ligands'_movable_protons_are_on": {"amide N": 1, "O on N": 1}, "free_energy_above_it_with_no_outer_waters_kJ_per_mol": {"ωB97M-V": 35.1, "PBE0-D3(BJ)": 40.7, "r²SCAN-D4": 43.8, "LC-ωPBE-D3(BJ)": 42.5}}], "B3LYP-D4_harmonic_wavenumbers_cm⁻¹": "59 72 89 95 118 127 138 149 156 174 184 191 207 224 259 289 302 315 318 347 350 395 399 428 440 446 538 564 605 610 633 684 687 750 994 1033 1037 1147 1306 1362 1410 1426 1476 1570 1576 1582 1591 1624 3049 3135 3168 3532 3731 3736 3737 3738 3806 3812 3813 3816", "B3LYP-D4_atoms_Å": "Fe 0.000 0.000 0.000; C -0.561 -2.319 -3.552; C -0.605 -1.549 -2.281; O 0.405 -0.982 -1.773; N -1.757 -1.426 -1.610; O -1.748 -0.730 -0.482; H -0.211 -1.653 -4.356; H -1.545 -2.731 -3.811; H 0.170 -3.134 -3.445; O 1.993 0.618 0.171; O 0.517 -1.631 1.211; O -0.347 1.850 -0.925; O -0.761 0.874 1.728; H -2.649 -1.830 -1.908; H 2.670 -0.058 0.349; H 2.354 1.183 -0.533; H 1.430 -1.721 1.531; H 0.247 -2.511 0.897; H -0.777 1.837 -1.797; H 0.378 2.495 -0.986; H -0.445 0.554 2.590; H -0.796 1.844 1.781", "its_clusters_with_outer_waters": [{"hydrogen_bonds_given_to_the_outer_waters": 8, "hydrogen_bonds_taken_from_them": 5, "ωB97M-V_charge_on_them_e": 0.54, "B3LYP-D4_bonds_to_the_centre_Å": {"O on N of C₂H₄NO₂": [1.982], "carbonyl O of C₂H₄NO₂": [2.072], "H₂O": [2.032, 2.057, 2.075, 2.104]}, "ωB97M-V_chemical_potential_less_that_with_no_outer_waters_kJ_per_mol": -51.2}], "the_first_cluster's_B3LYP-D4_atoms_Å": "Fe 0.000 0.000 0.000; C -0.261 -2.140 -3.708; C -0.433 -1.410 -2.422; O 0.540 -0.904 -1.784; N -1.642 -1.266 -1.893; O -1.744 -0.595 -0.731; H 0.213 -1.465 -4.438; H -1.220 -2.500 -4.104; H 0.417 -2.991 -3.542; O 1.973 0.556 0.320; O 0.373 -1.740 1.031; O -0.131 1.864 -0.967; O -0.948 0.728 1.643; H -2.507 -1.615 -2.310; H 2.639 -0.133 0.620; H 2.345 0.986 -0.502; H 0.874 -1.648 1.902; H -0.428 -2.323 1.209; H -1.077 2.007 -1.241; H 0.091 2.657 -0.404; H -0.393 0.812 2.476; H -1.456 1.580 1.545; O 0.304 3.974 0.646; H 0.600 4.816 0.268; H 1.028 3.661 1.245; O 2.557 1.746 -1.988; H 1.613 1.989 -2.045; H 3.033 2.591 -1.946; O -3.728 -1.498 0.981; H -3.861 -0.854 1.694; H -3.112 -1.057 0.355; O 0.641 0.997 3.729; H 0.291 1.307 4.599; H 1.227 1.706 3.377; O -2.193 3.073 1.289; H -1.372 3.602 1.148; H -2.667 3.488 2.026; O 2.381 -3.201 -0.263; H 2.378 -3.018 -1.215; H 1.575 -2.751 0.078; O 3.701 -1.275 1.147; H 3.421 -2.050 0.597; H 4.641 -1.127 0.963; O 1.790 -1.434 3.216; H 1.475 -0.542 3.499; H 2.630 -1.288 2.736; O -1.714 -3.291 1.465; H -2.510 -2.706 1.407; H -1.725 -3.659 2.362; O 2.137 2.659 2.150; H 2.207 1.917 1.506; H 3.043 2.964 2.310; O -0.336 1.851 6.146; H -1.302 1.783 6.211; H -0.005 1.327 6.892; O -2.815 2.064 -1.245; H -2.823 2.478 -0.354; H -2.838 1.107 -1.061"}], "run_times": ["a search by a learned potential (OrbMol-v2, with a cheap continuum), with single points by B3LYP-D4 in C-PCM water in PySCF, 3 runs (3 to 22 atoms): 18 to 140 s each on 8 vCPUs (AMD EPYC, Intel Xeon).", "relaxation of the likeliest forms by B3LYP-D4 in C-PCM water, in PySCF (22 atoms): 554 s on 8 vCPUs (AMD EPYC).", "a search by a learned potential (OrbMol-v2, with a cheap continuum), with single points and forces by B3LYP-D4 in C-PCM water in PySCF, 3 runs (22 to 28 atoms): 166 to 2,274 s each on 8 vCPUs (AMD EPYC, Intel Xeon).", "relaxation of the likeliest forms by B3LYP-D4 in C-PCM water, in PySCF, 2 runs (3 to 9 atoms): 17 to 93 s each on 4 vCPUs (AMD EPYC).", "vibrations by B3LYP-D4 in C-PCM water, in PySCF, 2 runs (3 to 9 atoms): 5 to 78 s each on 4 vCPUs (AMD EPYC).", "def2-TZVPD single points in PySCF, in four functionals in SMD water, and in ωB97M-V also in C-PCM and a vacuum, 12 runs (3 to 25 atoms): 11 to 1,989 s each on 4 vCPUs (AMD EPYC, Intel Xeon).", "vibrations by B3LYP-D4 in C-PCM water, in PySCF, 5 runs (19 to 25 atoms): 302 to 1,368 s each on 16 vCPUs (AMD EPYC, Intel Xeon).", "a search of outer waters by a learned potential (OrbMol-v2, with a cheap continuum), 8 runs (45 to 58 atoms): 548 to 1,213 s each on 32 vCPUs (AMD EPYC, Intel Xeon).", "relaxation with outer waters by B3LYP-D4 in C-PCM water, in PySCF, 6 runs (45 to 55 atoms): 531 to 1,444 s each on 16 vCPUs (AMD EPYC, Intel Xeon).", "vibrations with outer waters by B3LYP-D4 in C-PCM water, in PySCF, 16 runs (45 to 58 atoms): 1,461 to 2,979 s each on 32 vCPUs (AMD EPYC, Intel Xeon).", "def2-TZVPD single points in PySCF, in three functionals in SMD water, 6 runs (45 to 55 atoms): 572 to 1,897 s each on 16 vCPUs (AMD EPYC, Intel Xeon).", "relaxation of the likeliest forms by B3LYP-D4 in C-PCM water, in PySCF, 3 runs (25 atoms): 230 to 3,062 s each on 16 vCPUs (AMD EPYC, Intel Xeon).", "a search by a learned potential (OrbMol-v2, with a cheap continuum and a closed-shell stand-in for the centre), with single points and forces by B3LYP-D4 in C-PCM water in PySCF, 2 runs (25 atoms): 1,065 to 1,171 s each on 8 vCPUs (AMD EPYC).", "relaxation with outer waters by B3LYP-D4 in C-PCM water, in PySCF, 2 runs (58 atoms): 1,127 to 1,368 s each on 32 vCPUs (AMD EPYC).", "def2-TZVPD single points in PySCF, in three functionals in SMD water, 2 runs (58 atoms): 1,251 to 1,438 s each on 32 vCPUs (AMD EPYC, Intel Xeon)."]}